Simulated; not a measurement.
{"formula": "Ba2CdO2Br2", "space_group": "C2/m", "property": "band gap", "method": {"name": "HSE06, without phonons or spin–orbit coupling, but for the values that name the coupling", "program": "dft", "known_error": "In our tests on crystals other than halides to which it gave 4 to 6 eV, HSE06 missed 14 measured band gaps by 0.4 eV on average, nearly always too narrow, and 28 edges of absorption by as much, either way."}, "notes": ["HSE06's band edges were sought on its k-mesh, at points where the ground state's bands lie at or near their edges, and where its own levels pointed to a narrower gap. So a place that symmetry doesn't fix is usually taken from those bands, and is only rough.", "Coordinates of k are in the reciprocal axes of the conventional cell."], "values": {"band_gap_eV": 4.76, "gap_type": "indirect", "valence_top_at": "near k = (0.73, 0.33, −0.65)", "conduction_bottom_at": "Γ", "least_direct_gap_eV": 4.92, "least_direct_gap_at": "Γ", "band_gap_with_spin_orbit_eV": 4.76}, "structure": {"cell": {"a": 12.393, "b": 4.224, "c": 8.017, "beta": 121.95}, "sites": [["Ba", "4i", 0.1946, 0, 0.7577], ["Cd", "2a", 0, 0, 0], ["O", "4i", 0.1827, 0, 0.0694], ["Br", "4i", 0.4336, 0, 0.6604]], "relaxed_in": "r²SCAN+rVV10", "starting_structure": "a calculated one, made by putting other elements into a structure from the Materials Project or the Crystallography Open Database and relaxing it with the learned potential PET-OMat"}, "ground_state": {"method": "r²SCAN+rVV10", "program": "dft", "energy_above_hull_meV_per_atom": 0, "band_gap_eV": 3.83, "magnetic_order": "none"}, "notes_on_the_results": {"notes": ["Spin–orbit coupling doesn't change the gap in r²SCAN on this structure, and so is taken not to change HSE06's."]}, "run_times": {"this_property": ["HSE06 single point with band energies (7 atoms, 36 k-points, bands at 5 k-points): 7 s on 16 vCPUs (AMD EPYC).", "r²SCAN single point, 2 runs (7 atoms): 4 s (60 k-points) and 12 s (225 k-points) on 4 vCPUs (AMD EPYC).", "r²SCAN single point with band energies, 4 runs (7 atoms, 60 k-points): from 4 s (bands at 15 k-points) to 15 s (bands at 106 k-points) on 4 vCPUs (AMD EPYC), summing to 34 s.", "r²SCAN+SOC single point with band energies (7 atoms, 60 k-points, with a search for the band edges over many further k-points): 11 s on 16 vCPUs (AMD EPYC).", "Together these used 8.1 vCPU-minutes.", "Of these, the runs added for a study of the band edges with spin–orbit coupling (methods run: r²SCAN, r²SCAN+SOC) used 6.3 vCPU-minutes.", "A calculation may also rest on runs that weren't added for it."]}}